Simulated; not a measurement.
{"formula": "Y2MnO2Se2", "space_group": "P-4m2", "property": "refractive index and optical absorption", "method": {"name": "r²SCAN by independent particles, moved to HSE06's gap, without excitons, local fields, phonons or spin–orbit coupling", "program": "dft", "known_error": "We have no test on magnets, and in our tests on 54 other crystals with direct gaps over 1.2 eV, it missed the refractive index measured below the gap by 3% on average."}, "notes": ["In a magnet one shift for all transitions is crude, and those within an ion's own shell, which colour many such crystals, are missing.", "The onsets share the error of HSE06's gap. In our tests on eight chalcogenides of divalent manganese, HSE06 missed the measured gap by 0.3 eV on average, and was about 1 eV too narrow in the one oxide.", "The remaining notes are on the crystal's structure and ground state.", "r²SCAN can choose the wrong magnetic order, or give one to a crystal that really has none."], "caution": "The crystal's structure or ground state is in some doubt; see the notes after the results.", "values": {"refractive_index_at_long_wavelengths": 2.37, "electronic_permittivity": 5.64, "refractive_index_at_589_nm": 2.51, "refractive_index_at_589_nm_by_polarisation": {"across c": 2.55, "along c": 2.42}, "birefringence_at_long_wavelengths": 0.092, "birefringence_at_589_nm": 0.126, "abbe_number": 13, "onset_of_direct_absorption_at_1_per_μm_eV": 3.34, "onset_above_band_gap_eV": 0.37, "onset_of_direct_absorption_at_10_per_μm_eV": 3.45, "direct_absorption_at_589_nm_per_μm": 0, "efficiency_of_an_ideal_solar_cell_0.5_μm_thick_by_direct_absorption_percent": 1.8}, "structure": {"cell": {"a": 3.857, "c": 8.95}, "sites": [["Y", "2g", 0, 0.5, 0.3753], ["Mn", "1a", 0, 0, 0], ["O", "1c", 0.5, 0.5, 0.5], ["O", "1d", 0, 0, 0.5], ["Se", "2g", 0, 0.5, 0.8184]], "relaxed_in": "r²SCAN", "starting_structure": "a guess, made by putting other elements into another crystal's structure, and relaxing or resizing it with learned potentials"}, "ground_state": {"method": "r²SCAN", "program": "dft", "energy_above_hull_meV_per_atom": 17, "magnetic_order": "antiferromagnetic"}, "notes_on_the_results": {"notes": ["Every transition is moved up by 0.70 eV, which makes the least direct gap 3.28 eV, as in HSE06. The band gap in HSE06 is 2.97 eV, and without phonons nothing is absorbed between the two.", "The transition across r²SCAN's least direct gap is forbidden or nearly so: its Kane energy 2|p|²/m is under 0.01 eV. The first transition at that point whose mean Kane energy is 1 eV or more lies 0.18 eV higher.", "Some polarisation reaches 1 per μm at 3.33 eV, and at 3.50 eV all of them do, a spread of 0.16 eV. By axis, it is first reached at 3.33 eV across c and 3.50 eV along c.", "Up to 10 eV, the mean ε₂, smoothed, has peaks of 5.7 at 4.1 eV, 6.2 at 5.6 eV, 7.0 at 6.8 eV and 7.5 at 7.7 eV.", "Sunlight (AM1.5G) offers 2.0 mA/cm² above the band gap of 2.97 eV, of which a film 500 nm thick on a mirror, with no reflection at its front, absorbs 0.8 by direct transitions. With only the radiative loss of a perfect absorber with that gap, a film's efficiency would be 1.8%. With so indirect a gap a real film also absorbs with a phonon's help, as silicon does, and could be far more efficient.", "The remaining notes are on the crystal's structure and ground state.", "Learned potentials relaxed some other structures of this formula and put them higher, and DFT didn't calculate them, so one may still be lower.", "Without a U, the gap in r²SCAN of a compound with moments on an open d shell can be several times too narrow."]}, "run_times": {"this_property": ["HSE06 single point with band energies (14 atoms, 32 k-points, bands at 3 k-points, spin-polarised): 76 s on 16 vCPUs (AMD EPYC).", "r²SCAN single point with independent-particle optics, 2 runs (14 atoms, 147 k-points, spin-polarised): 58 s (1 k-point for the optics, 56 empty bands) and 15 min (83 empty bands) on 4 vCPUs (AMD EPYC).", "Together these used 82 vCPU-minutes."]}}